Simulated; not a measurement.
{"formula": "VOF3", "space_group": "Cm", "property": "Bader charges", "method": {"name": "r²SCAN+rVV10, with Bader's analysis of the density", "program": "our DFT code", "known_error": "In our tests on over 100 crystals, our DFT code's and VASP's mean charges of an element differed by 0.01 e in the median, and by about 0.3 e at most, in perchlorates, where our DFT code's match a calculation with all the electrons."}, "notes": ["Sites are numbered by element in the order of the structure's list, and are given only where an element's atoms differ by 0.05 e or more.", "A Bader charge is not an oxidation state: in a salt it's usually smaller, and in an alloy it also counts how the atoms share the space.", "Our own script averages the atoms' charges, and gives any maximum of the density on a bond between two like atoms of a non-metal or metalloid to those atoms.", "The remaining notes are on the crystal's structure and ground state.", "In our tests on thirteen oxides of pentavalent V, the gap in r²SCAN was from 13% narrower than the measured one to 30% wider, and more often wider."], "structure": {"cell": {"a": 5.573, "b": 7.812, "c": 11.139, "beta": 92.6}, "sites": [["V", "2a", 0, 0, 0], ["V", "2a", 0.0258, 0, 0.4954], ["V", "2a", 0.4433, 0, 0.2475], ["V", "2a", 0.5246, 0, 0.7476], ["O", "2a", 0.2007, 0, 0.9066], ["O", "2a", 0.2241, 0, 0.149], ["O", "2a", 0.2244, 0, 0.3962], ["O", "2a", 0.7372, 0, 0.6603], ["F", "2a", 0.2615, 0, 0.6424], ["F", "2a", 0.6948, 0, 0.1599], ["F", "2a", 0.7225, 0, 0.9015], ["F", "2a", 0.7558, 0, 0.4082], ["F", "4b", 0.0048, 0.2129, 0.5382], ["F", "4b", 0.4555, 0.2864, 0.0379], ["F", "4b", 0.4736, 0.2126, 0.2907], ["F", "4b", 0.4784, 0.2131, 0.7853]], "relaxed_in": "r²SCAN+rVV10", "starting_structure": "a calculated one from the Materials Project"}, "values": {"mean_charges_e": {"V": 2.46, "O": -0.73, "F": -0.58}, "charges_of_unlike_sites_e": {"V1": 2.43, "V2": 2.48, "V3": 2.48, "V4": 2.45, "O1": -0.66, "O2": -0.79, "O3": -0.78, "O4": -0.68, "F1": -0.66, "F2": -0.58, "F3": -0.66, "F4": -0.6, "F5": -0.55, "F6": -0.56, "F7": -0.55, "F8": -0.56}, "mean_basin_volumes_Å3": {"V": 6.5, "O": 14.0, "F": 13.4}}, "ground_state": {"method": "r²SCAN+rVV10", "program": "our DFT code", "energy_above_hull_meV_per_atom": 15, "magnetic_order": "none"}, "notes_on_the_results": {"notes": ["The remaining notes are on the crystal's structure and ground state.", "The crystal's relaxation began in space group P1 with 20 atoms in the primitive cell, and ended within 0.03 Å of the higher symmetry of space group Cm.", "The crystal lies 15 meV per atom above another structure of this formula, one from our own calculations in space group P2_1/c."]}, "run_times": {"this_property": ["Our DFT code, r²SCAN+rVV10 single point with Bader charges (20 atoms, 192 k-points): 52 s on 16 vCPUs (Intel Xeon)."]}}